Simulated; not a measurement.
{"formula": "AgInSn2Se6", "space_group": "C2/c", "property": "orbital make-up of the electronic states", "method": {"name": "r²SCAN+rVV10, with Löwdin's projections of the states", "program": "our DFT code", "known_error": "In our tests on 61 crystals, our DFT code and VASP agreed within 0.05 eV on a centre and 1 point on a share nine times in ten, but another choice of orbitals often changes a share by 10 to 60% of itself, and typically moves a centre by 0.1 eV, or by 0.3 for an early metal's d and 0.7 for a metal's p."}, "notes": ["Our DFT code projects the states on free atoms' orbitals, made orthogonal by Löwdin's method, and our own script averages over energy, so counts and shares are approximate.", "A shell's centre is the mean energy of the middle 80% of its filled states, over all its element's atoms, and its marks are the means around their 10% and 90% points. Its count includes its share of the bonds, so a formally empty shell has one too.", "Energies are from the valence-band top, and states are counted down to −12 eV, or −17 for In 5s, In 5p, Sn 5s, Sn 5p and Se 4p. A shell may have gaps between its marks, so its centre is a mean and needn't be a level. Weight in a distant band can pull a mark far out, and the centre too.", "The shares of the highest filled and the lowest empty state are means over any states that are degenerate with them. Those within 0.3 eV can differ, since a flatter band nearby can outweigh that state.", "The rest of the states lies in shells that aren't named, such as most elements' outer s, or in no orbital, as between the atoms. Most metals' empty p shells aren't projected on, so their neighbours' counts and shares take in part of that weight.", "These states are calculated without spin–orbit coupling, which would split In 5p, Se 4p and Sn 5p.", "The remaining notes are on the crystal's structure and ground state.", "r²SCAN+rVV10 puts Cu's and Ag's filled d levels too high, so such a compound's gap is typically 0.6 to 1.1 eV too narrow, and can close."], "values": {"filled_shells": {"Ag 4d": {"electrons_per_atom": 9.8, "centre_eV": -3.32, "lower_mark_eV": -4.3, "upper_mark_eV": -1.7}, "In 5s": {"electrons_per_atom": 1.0, "centre_eV": -6.23, "lower_mark_eV": -12.6, "upper_mark_eV": -3.3}, "In 5p": {"electrons_per_atom": 1.6, "centre_eV": null, "lower_mark_eV": null, "upper_mark_eV": -1.7}, "Sn 5s": {"electrons_per_atom": 1.3, "centre_eV": -8.25, "lower_mark_eV": -13.7, "upper_mark_eV": -5.1}, "Sn 5p": {"electrons_per_atom": 2.0, "centre_eV": null, "lower_mark_eV": null, "upper_mark_eV": -2.0}, "Se 4p": {"electrons_per_atom": 4.5, "centre_eV": -2.61, "lower_mark_eV": -5.5, "upper_mark_eV": -0.8}}, "shares_within_0.3_eV_of_the_valence_band_top_percent": {"Se 4p": 72, "Ag 4d": 18, "Sn 5p": 3, "Sn 5s": 1, "In 5p": 1, "the rest": 6}, "shares_within_0.3_eV_of_the_conduction_band_bottom_percent": {"Se 4p": 55, "Sn 5s": 21, "In 5s": 6, "Ag 4d": 2, "In 5p": 1, "Sn 5p": 1, "the rest": 14}, "shares_of_the_highest_filled_state_percent": {"Se 4p": 71, "Ag 4d": 19, "Sn 5p": 3, "In 5p": 1, "the rest": 6}, "shares_of_the_lowest_empty_state_percent": {"Se 4p": 52, "Sn 5s": 19, "In 5s": 7, "Ag 4d": 3, "the rest": 18}}, "structure": {"cell": {"a": 13.809, "b": 12.457, "c": 7.162, "beta": 111.74}, "sites": [["Ag", "4e", 0, 0.197, 0.25], ["In", "4e", 0, 0.8184, 0.25], ["Sn", "8f", 0.1975, 0.4204, 0.2217], ["Se", "8f", 0.1073, 0.0661, 0.5857], ["Se", "8f", 0.1166, 0.4206, 0.4932], ["Se", "8f", 0.1432, 0.2286, 0.0985]], "relaxed_in": "r²SCAN+rVV10", "starting_structure": "a calculated one from the Alexandria database"}, "ground_state": {"method": "r²SCAN+rVV10", "program": "our DFT code", "energy_above_hull_meV_per_atom": 108, "magnetic_order": "none"}, "notes_on_the_results": {"notes": ["Part of In 5p lies far down, among the s bands, which pull its lower mark down to −13.3 eV, and can pull its centre too, which comes out at −5.79 eV, so neither is given as a value.", "Part of Sn 5p lies far down, among the s bands, which pull its lower mark down to −13.1 eV, and can pull its centre too, which comes out at −5.26 eV, so neither is given as a value."]}, "run_times": {"this_property": ["Our DFT code, r²SCAN+rVV10 single point with density of states (20 atoms, 80 k-points, 441-point k-mesh for the density of states): 2.1 min on 16 vCPUs (Intel Xeon)."]}}